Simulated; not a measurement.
{"material": "amorphous Si₆₅Zn₁₇Al₁₀B₈ oxide", "family": "silicate glasses and oxynitrides", "design": {"base": "Si", "second": "Al", "second_percent": 10, "third": "Zn", "third_percent": 17, "fourth": "B", "fourth_percent": 8, "nitrogen": 0}, "nominal_atomic_percent": {"Al": 3.65, "B": 2.92, "O": 63.5, "Si": 23.72, "Zn": 6.2}, "method": "One cell of this glass, which learned potentials quenched from the melt and DFT then relaxed. One cell's values scatter about the glass's. Springs kept the hot anions from pairing. So fast a quench leaves more disorder than a real glass has, and the composition may really crystallise or unmix. VASP then calculated the cells in r²SCAN+rVV10 at one k-point, without spin. A cell counts as relaxed if no force is over 0.15 eV/Å. A learned potential proposes how the ions follow a strain or a field, and directions in which it slides are pinned. That can leave one cell's modulus a fifth too high. The moduli are Voigt's averages, an upper bound. Neighbours are counted within 1.32 times the cation's usual distance to its three nearest anions, and their means are over the cations. The mean bond length averages each kind of bond's median. The formation energy is from the elements' crystals and molecules, whose runs had their own cutoff and k-meshes, with no correction. The electrons' responses are plain r²SCAN's. The spectrum is of independent electrons on a finer mesh, with the empty bands raised by HSE06's shift. Tauc's line is fitted where α is 30,000 to 200,000 per cm, and no gap is given where it ends well below the cells' lowest transitions. The index is at 633 nm, from ε∞ in a finite field, with that spectrum's dispersion.", "check_against_measurements": {"summary": "Against measurements on dense films and bulk glasses of oxides and oxynitrides, this method's mean error, and its root-mean-square error in a change, were: density 1% low and 5% (45 cases); Young's modulus 18% low and 21% (29 cases); index 1% high and 3% (34 cases); dielectric constant κ 3% low and 37% (76 cases); Tauc gap 13% low and 23% (31 cases, and 1 with no value). Over amorphous materials of all sorts, they were 1% high and 2% for 50 bond lengths, and 1% high and 13% for 53 coordination numbers. No formation energy or thermal conductivity was compared.", "properties": {"density": {"bar": "met", "least_change_taken_as_resolved": "12%"}, "Young's modulus": {"bar": "missed, with an error in a change of 21% (23% among films), against a bar of 11% and 64% for predicting no change", "least_change_taken_as_resolved": "26%"}, "refractive index": {"bar": "missed, with an error in a change of 4.1% among films, against a bar of 3.5% and 19% for predicting no change", "least_change_taken_as_resolved": "7%"}, "dielectric constant κ": {"bar": "missed, with an error in a change of 37% (45% among films), against a bar of 15% and 90% for predicting no change", "least_change_taken_as_resolved": "57%"}, "Tauc gap": {"bar": "missed, with an error in a change of 23%, against a bar of 9% and 39% for predicting no change", "least_change_taken_as_resolved": "26%"}, "mean bond length": {"bar": "missed, with an error in a change of 2.7% among films, against a bar of 2% and 22% for predicting no change", "least_change_taken_as_resolved": "4%"}, "mean coordination number": {"bar": "missed, with an error in a change of 13% (15% among films), against a bar of 10% and 69% for predicting no change", "least_change_taken_as_resolved": "17%"}}}, "atoms_in_the_cell": {"Al": 4, "B": 4, "O": 64, "Si": 23, "Zn": 6}, "density_g_per_cm3": 2.591, "youngs_modulus_gpa": 63.579, "mean_coordination": 3.811, "mean_bond_length_angstrom": 1.668, "formation_energy_ev_per_atom": -2.75, "bulk_modulus_gpa": 40.904, "shear_modulus_gpa": 25.617, "failures": [], "structure_from_the_learned_potential": {"cubic_cell_side_angstrom": 11.254, "positions_angstrom": {"Al": [[2.026, 1.02, 6.372], [5.503, 3.477, 5.654], [7.539, 6.903, 0.72], [1.078, 8.628, 9.404]], "B": [[3.843, 5.794, 6.044], [9.334, 4.85, 11.01], [6.286, 6.237, 5.683], [7.918, 4.513, 4.939]], "O": [[5.264, 9.893, 4.892], [7.053, 2.803, 9.047], [8.32, 3.975, 10.891], [5.91, 7.52, 5.712], [3.006, 5.223, 5.174], [7.373, 1.513, 0.179], [1.709, 2.071, 1.867], [10.731, 8.219, 8.909], [9.702, 9.725, 3.194], [7.322, 9.605, 6.496], [0.908, 10.4, 2.989], [9.076, 0.202, 5.791], [10.994, 6.092, 3.567], [7.145, 0.722, 7.484], [1.317, 8.604, 11.182], [7.112, 3.459, 5.086], [7.459, 10.329, 1.822], [7.467, 8.742, 4.02], [5.23, 8.601, 2.2], [8.512, 7.884, 1.852], [4.329, 6.051, 3.161], [5.253, 7.788, 8.476], [9.402, 1.727, 9.903], [3.678, 9.338, 6.896], [5.265, 2.522, 7.054], [9.392, 9.696, 10.61], [0.048, 4.829, 5.922], [2.207, 1.037, 10.723], [0.566, 0.157, 5.961], [2.455, 0.861, 8.027], [9.086, 5.991, 0.463], [4.092, 2.472, 0.794], [10.58, 4.616, 10.411], [7.506, 5.797, 5.363], [3.497, 6.707, 6.901], [0.077, 4.097, 1.459], [0.631, 3.533, 8.139], [1.683, 7.91, 2.363], [2.766, 9.153, 4.418], [10.411, 0.129, 1.261], [3.182, 10.058, 1.939], [5.243, 1.026, 9.327], [0.969, 10.432, 9.456], [9.235, 10.355, 8.114], [10.474, 2.375, 6.206], [2.394, 4.361, 2.719], [1.227, 6.123, 0.315], [6.624, 7.661, 10.75], [2.514, 7.938, 8.811], [10.466, 0.954, 3.823], [3.581, 10.331, 9.604], [6.292, 9.921, 9.393], [6.204, 6.21, 1.563], [1.872, 3.6, 10.928], [8.066, 8.121, 8.732], [5.232, 5.294, 5.979], [5.171, 10.727, 0.327], [3.614, 7.108, 0.81], [5.146, 0.317, 2.646], [0.2, 3.428, 3.852], [4.434, 3.332, 4.169], [3.352, 0.325, 5.323], [9.118, 4.427, 4.345], [1.852, 2.696, 5.948]], "Si": [[2.113, 9.365, 2.949], [10.697, 4.784, 4.423], [9.373, 9.062, 9.095], [2.312, 0.101, 9.394], [0.509, 3.385, 6.551], [3.74, 9.969, 5.415], [0.7, 4.637, 0.067], [6.558, 8.311, 9.312], [1.073, 3.415, 2.536], [4.809, 10.157, 1.844], [8.23, 9.262, 2.705], [4.855, 6.993, 1.892], [5.077, 10.796, 9.947], [3.564, 4.735, 3.723], [8.207, 10.868, 6.996], [6.533, 8.968, 5.273], [2.562, 2.29, 0.431], [10.493, 0.919, 5.467], [2.013, 7.442, 0.831], [6.148, 1.773, 8.176], [3.763, 7.997, 7.845], [10.666, 10.975, 2.813], [8.04, 2.482, 10.3]], "Zn": [[8.521, 11.13, 0.424], [5.649, 1.465, 0.98], [11.225, 10.318, 11.17], [10.684, 2.663, 9.085], [9.939, 6.68, 2.245], [4.095, 1.386, 3.789]]}}, "structure_relaxed_by_dft": {"cubic_cell_side_angstrom": 11.236, "positions_angstrom": {"Al": [[2.033, 1.019, 6.364], [5.471, 3.464, 5.633], [7.53, 6.905, 0.719], [1.072, 8.605, 9.38]], "B": [[3.821, 5.791, 6.019], [9.323, 4.84, 10.979], [6.27, 6.221, 5.687], [7.905, 4.495, 4.951]], "O": [[5.252, 9.868, 4.867], [7.032, 2.816, 9.034], [8.309, 3.963, 10.888], [5.899, 7.508, 5.715], [2.979, 5.223, 5.145], [7.363, 1.497, 0.17], [1.683, 2.058, 1.873], [10.712, 8.198, 8.874], [9.696, 9.726, 3.184], [7.292, 9.602, 6.498], [0.92, 10.395, 2.978], [9.059, 0.211, 5.788], [10.967, 6.096, 3.558], [7.127, 0.736, 7.478], [1.3, 8.595, 11.162], [7.08, 3.446, 5.067], [7.438, 10.301, 1.825], [7.473, 8.728, 4.03], [5.241, 8.576, 2.203], [8.504, 7.861, 1.862], [4.318, 6.049, 3.152], [5.246, 7.766, 8.463], [9.388, 1.724, 9.871], [3.683, 9.338, 6.897], [5.234, 2.519, 7.04], [9.375, 9.659, 10.598], [0.077, 4.838, 5.929], [2.193, 1.022, 10.717], [0.57, 0.16, 5.956], [2.454, 0.862, 8.018], [9.083, 5.995, 0.439], [4.08, 2.446, 0.827], [10.567, 4.596, 10.374], [7.492, 5.782, 5.371], [3.485, 6.718, 6.864], [0.06, 4.099, 1.45], [0.675, 3.52, 8.138], [1.674, 7.894, 2.357], [2.755, 9.125, 4.421], [10.398, 0.145, 1.25], [3.198, 10.035, 1.95], [5.227, 1.034, 9.322], [0.962, 10.408, 9.432], [9.209, 10.344, 8.112], [10.472, 2.379, 6.213], [2.381, 4.361, 2.687], [1.222, 6.115, 0.303], [6.614, 7.681, 10.746], [2.517, 7.921, 8.811], [10.456, 0.967, 3.82], [3.573, 10.308, 9.594], [6.284, 9.914, 9.361], [6.198, 6.18, 1.541], [1.87, 3.582, 10.923], [8.051, 8.097, 8.707], [5.207, 5.28, 5.964], [5.173, 10.703, 0.326], [3.611, 7.104, 0.799], [5.153, 0.327, 2.649], [0.204, 3.436, 3.855], [4.406, 3.326, 4.151], [3.347, 0.323, 5.314], [9.12, 4.406, 4.391], [1.865, 2.692, 5.926]], "Si": [[2.114, 9.346, 2.948], [10.69, 4.794, 4.434], [9.356, 9.038, 9.076], [2.306, 0.096, 9.383], [0.532, 3.389, 6.545], [3.734, 9.948, 5.407], [0.699, 4.626, 0.058], [6.547, 8.303, 9.293], [1.057, 3.414, 2.529], [4.831, 10.141, 1.849], [8.227, 9.241, 2.709], [4.855, 6.978, 1.881], [5.069, 10.782, 9.935], [3.548, 4.73, 3.699], [8.185, 10.861, 6.992], [6.523, 8.952, 5.27], [2.552, 2.27, 0.447], [10.478, 0.924, 5.463], [2.01, 7.434, 0.824], [6.122, 1.784, 8.166], [3.757, 7.986, 7.832], [10.662, 10.974, 2.803], [8.024, 2.477, 10.28]], "Zn": [[8.497, 11.094, 0.415], [5.657, 1.475, 0.992], [11.207, 10.297, 11.154], [10.674, 2.666, 9.064], [9.949, 6.64, 2.183], [4.066, 1.377, 3.773]]}}, "run_times": ["melt and quench on the learned potential PET-MAD-S 1.6 (with VASP's single points, to correct its pressure), 6 runs (99 to 101 atoms): 5,800 to 11,271 s each on 4 vCPUs (AMD EPYC).", "r²SCAN+rVV10 relaxation in VASP, 6 runs (99 to 101 atoms): 873 to 1,822 s each on 16 vCPUs (AMD EPYC).", "r²SCAN response to a field in VASP, 4 runs (99 to 101 atoms): 1,206 to 2,672 s each on 16 vCPUs (AMD EPYC).", "r²SCAN response to a field in VASP (again, by damped steps, as the Born charges had missed their sum rule) (99 atoms): 1,963 s on 16 vCPUs (AMD EPYC).", "r²SCAN+rVV10 force constants in VASP, 4 runs (99 to 101 atoms): 1,097 to 2,436 s each on 16 vCPUs (AMD EPYC).", "r²SCAN+rVV10 elastic constants in VASP, 6 runs (99 to 101 atoms): 1,746 to 3,073 s each on 16 vCPUs (AMD EPYC).", "HSE06 levels in VASP, 4 runs (99 to 101 atoms): 173 to 394 s each on 16 vCPUs (AMD EPYC).", "r²SCAN optical spectrum in VASP, 4 runs (99 to 101 atoms): 478 to 898 s each on 16 vCPUs (AMD EPYC)."]}